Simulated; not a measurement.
{"formula": "CoGa2O4", "space_group": "Imma", "property": "the electronic and static permittivities, Born charges and optical vibrations at Γ", "method": {"name": "the dielectric response, starting from the crystal as relaxed in r²SCANh", "program": "our DFT code", "run_in": "r²SCAN, with HSE06's ε∞", "as_run": ["A magnet's response isn't set up here in r²SCANh, so the crystal was relaxed again in r²SCAN. Its cell is then 0.7% larger, and its gap on the k-mesh is 0.84 eV."], "in_general": "Perturbation theory gives the electronic permittivity and, except in most magnets, the Born charges. Where it can't take the ground state's functional, another stands in. Harmonic vibrations give the ions' part. Against measurements, r²SCAN's electronic permittivity was typically 5% off (HSE06's 2%), at worst 31% high or 66% low, and the top frequency 3%. Across 120 crystals, r²SCAN's static permittivity was typically 4% off below 20, and 21% above. Our DFT code gives the electrons' response and force constants. A repeat uses VASP. Our own scripts take slopes where runs give only forces or Berry phases, impose symmetry and sum rules, find the modes, and apply Gonze and Lee's formulas.", "caveats": ["Our DFT code calculated the vibrations at Γ and the Born charges in r²SCAN, from the forces and the Berry phases with atoms moved, for the relaxed crystal, in its magnetic order. Perturbation theory here doesn't take that functional with spin, so the electronic permittivity is HSE06's, on the same structure. In our tests HSE06's electronic permittivity was 5% below the measured one in MnO, and 7 to 25% below PBEsol+U's in four oxides.", "The real crystal is a cubic spinel with somewhat over half its Co on octahedral sites, mixed with Ga, and the rest on tetrahedral ones. This is an ordered model with all of it on octahedral sites, in Imma, whose a and b axes lie at 45° to the cube's."]}, "notes": ["A magnet's response isn't set up here in r²SCANh, so the crystal was relaxed again in r²SCAN. Its cell is then 0.7% larger, and its gap on the k-mesh is 0.84 eV.", "Our DFT code calculated the vibrations at Γ and the Born charges in r²SCAN, from the forces and the Berry phases with atoms moved, for the relaxed crystal, in its magnetic order. Perturbation theory here doesn't take that functional with spin, so the electronic permittivity is HSE06's, on the same structure. In our tests HSE06's electronic permittivity was 5% below the measured one in MnO, and 7 to 25% below PBEsol+U's in four oxides."], "structure": {"cell": {"a": 5.765, "b": 5.909, "c": 8.334}, "sites": [["Co", "4c", 0.25, 0.25, 0.25], ["Ga", "4a", 0, 0, 0], ["Ga", "4e", 0, 0.25, 0.6344], ["O", "8h", 0, 0.0046, 0.235], ["O", "8i", 0.235, 0.25, 0.9979]], "relaxed_in": "r²SCANh", "starting_structure": "a calculated one from the Alexandria database"}, "values": {"electronic_permittivity": "3.9 (in HSE06, on the structure from r²SCAN)", "static_permittivity": 10.4, "refractive_index": "1.975 (in HSE06, on the structure from r²SCAN)", "birefringence": "0.022 (in HSE06, on the structure from r²SCAN)", "lowest_optical_vibration_at_Γ_in_cm⁻¹": "140 (in r²SCAN)", "highest_vibration_at_Γ_without_the_longitudinal_shift_in_cm⁻¹": "709 (in r²SCAN)", "highest_vibration_at_Γ_with_the_longitudinal_shift_in_cm⁻¹": 716}, "notes_on_the_results": {"notes": ["Electronic permittivity ε∞, with the ions held: 3.87 along a, 3.96 along b and 3.88 along c, with a mean of 3.90. Well below the gap and above the vibrations, the mean gives a refractive index of 1.975, and the birefringence is 0.022.", "Born charges in e, as means over directions: Co +2.07 (principal values +1.78, +2.20 and +2.24), Ga1 +3.26, Ga2 +3.07, O1 −2.08 (principal values −2.50, −1.92 and −1.81), O2 −2.12 (principal values −2.63, −1.96 and −1.78).", "Static permittivity, with the ions free and the cell held: 11.2 along a, 10.6 along b and 9.38 along c, with a mean of 10.4. Of the 6.51 that the ions add to the mean, 1.50 comes from the vibration at 372 cm⁻¹ (kinetic energy 63% O and 33% Co), 1.44 from that at 386 cm⁻¹ (62% O and 37% Ga) and 1.23 from that at 398 cm⁻¹ (71% O, 17% Co and 12% Ga). The lowest vibration that adds 0.1 or more is at 174 cm⁻¹ (44% Co, 44% Ga and 12% O), and adds 0.11. The polar vibrations' mean frequency, weighted by what each adds and taken over inverse squares, is 336 cm⁻¹. That leaves out those under 150 cm⁻¹, which together add only 0.06.", "Optical vibrations at Γ, without the longitudinal shift, run from 140 to 709 cm⁻¹, and number 39. The lowest one's kinetic energy is 71% Co and 22% Ga, and the highest one's 100% O. With the field that a long polar wave brings, the highest frequency in any direction is 716 cm⁻¹, and that vibration's kinetic energy is 81% O and 15% Ga.", "For comparison, the crystal was relaxed again and calculated wholly in PBEsol, with a U of 3.32 eV on Co. Its volume there is 0.4% larger. That gives a mean electronic permittivity of 4.69 and a static one of 11.4, with the lowest vibration at 136 cm⁻¹."]}, "run_times": {"this_calculation": ["Our DFT code, r²SCAN single point (28 atoms, 36 k-points, spin-polarised): 37 s on 4 vCPUs (AMD EPYC).", "Our DFT code, r²SCAN single point, 2 runs (28 atoms, spin-polarised): 36 s (150 k-points) and 40 s (192 k-points) on 16 vCPUs (AMD EPYC).", "Our DFT code, r²SCAN relaxation (28 atoms, 72 k-points, spin-polarised, 6 steps): 70 s on 16 vCPUs (AMD EPYC).", "Our DFT code, r²SCAN single point with band energies, 2 runs (28 atoms, 150 k-points, spin-polarised): 32 s (bands at 4 k-points) and 54 s (bands at 107 k-points) on 16 vCPUs (AMD EPYC).", "Our DFT code, r²SCAN finite-difference Γ-point phonons with their ground state (28 atoms, 90 k-points, spin-polarised): 25 min on 16 vCPUs (AMD EPYC).", "Our DFT code, r²SCAN single point with Berry-phase polarisation, 16 runs (28 atoms, 245 k-points, spin-polarised): 3.7 to 22 min each on 16 vCPUs, summing to 2.7 h.", "Our DFT code, HSE06 single point (28 atoms, 36 k-points, spin-polarised): 9.9 min on 16 vCPUs (Intel Xeon).", "Our DFT code, HSE06 DFPT permittivity and Born charges with their ground state (28 atoms, 36 k-points, spin-polarised): 29 min on 32 vCPUs (AMD EPYC).", "Our DFT code, PBEsol+U single point, 2 runs (28 atoms, 36 k-points, spin-polarised): 21 to 26 s each on 4 vCPUs (AMD EPYC).", "Our DFT code, PBEsol+U single point (28 atoms, 150 k-points, spin-polarised): 21 s on 16 vCPUs (AMD EPYC).", "Our DFT code, PBEsol+U search for the lowest filling of the orbitals (28 atoms, 8 k-points, spin-polarised, light settings): 57 s on 4 vCPUs (AMD EPYC).", "Our DFT code, PBEsol+U relaxation (28 atoms, 36 k-points, spin-polarised, 6 steps): 76 s on 16 vCPUs (Intel Xeon).", "Our DFT code, PBEsol+U single point with band energies, 2 runs (28 atoms, 150 k-points, spin-polarised): 43 s (bands at 4 k-points) and 72 s (bands at 72 k-points) on 16 vCPUs.", "Our DFT code, PBEsol+U DFPT Γ-point phonons, permittivity and Born charges with their ground state (28 atoms, 90 k-points, 360-point k-mesh for the field's response in a reduced basis, spin-polarised): 47 min on 16 vCPUs (AMD EPYC).", "Together these used 83 vCPU-hours."]}}